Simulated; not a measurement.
{"formula": "PbIBr", "space_group": "Pnma", "property": "point defect", "of": {"defect": "I on Br's site"}, "method": {"name": "r²SCAN+rVV10 supercell at one k-point, searched from several starting structures in PBEsol, corrected for its size, and set against HSE06's band edges", "program": "VASP 6.6.1, with our DFT code for the band edges and the permittivity, and pydefect 0.10.1 for the correction", "known_error": "This sort of defect wasn't checked systematically, but donors' levels deeper than 0.1 eV were 0.4 eV from measured ones on average, and anion vacancies' 0.6 eV; formation energies were 0.5 eV off for Schottky and Frenkel pairs, nearly all in halides, and a like calculation of neutral oxygen vacancies was 0.8 eV off."}, "notes": ["Charges from +4 to −2 were calculated, in a supercell of 48 atoms whose images lie 12.4 Å apart. There, at one mean-value k-point, away from Γ, VASP relaxed 22 defect structures with PBEsol, and then, with r²SCAN+rVV10, the best at each charge that the defect held. A relaxation stops, often at its first step in the second functional, once it is predicted to gain under 4 meV more in the first or 8 meV in the second, and that gain is counted. One that runs out of steps may have up to 50 meV left. The size correction (after Kumagai and Oba) uses a static permittivity of 22 to 60 by axis.", "An electron that might trap itself beside it wasn't sought. Only the nearest neighbours are listed, so longer bonds may be left out.", "The remaining notes are on the crystal's structure and ground state.", "Without spin–orbit coupling, the gap in r²SCAN+rVV10 of a halide of Tl or Pb is typically about 10% too narrow.", "With spin–orbit coupling a gap in r²SCAN+rVV10 is usually too narrow, so it needn't be nearer the real one than the gap without."], "caution": "Some of these results are doubtful; see the notes after them.", "structure": {"cell": {"a": 8.664, "b": 4.443, "c": 10.485}, "sites": [["Pb", "4c", 0.1639, 0.25, 0.1546], ["I", "4c", 0.0004, 0.25, 0.6708], ["Br", "4c", 0.3428, 0.25, 0.4464]], "relaxed_in": "r²SCAN+rVV10", "starting_structure": "a calculated one from the Materials Project"}, "values": {"stable_charges": null, "transition_levels": null, "formation_energy_with_fermi_level_at_valence_band_top_eV": null, "formation_energy_with_fermi_level_in_mid_gap_eV": null}, "ground_state": {"method": "r²SCAN+rVV10", "program": "our DFT code", "energy_above_hull_meV_per_atom": 0, "magnetic_order": "none"}, "notes_on_the_results": {"notes": ["The band edges are HSE06's, by our DFT code, 3.3 eV apart. Aligned by the mean electrostatic potential, HSE06's valence-band top lies 0.30 eV below r²SCAN+rVV10's, and its conduction-band bottom 0.11 eV above r²SCAN+rVV10's, whose gap is 2.84 eV with the supercell's settings. These values leave out spin–orbit coupling, which narrows the ground state's gap by 0.75 eV. Unless it is said below, a deep level stays put while those edges move, so its depth changes by that edge's shift.", "The defect's levels aren't settled, since at a charge of +4 the whole cell rearranged. Started from the same rearrangement, the perfect supercell gains nothing that matters in PBEsol, so the rearrangement is the defect's own, and reaches too far for this cell.", "The study goes on without counting those runs of the defect, so none of the numbers below is settled. As the Fermi level rises through the gap, the defect's charge goes from +2 to +1, then 0. (+2/+1) lies 0.31 eV above the valence-band top and 2.95 eV below the conduction-band bottom. (+1/0) lies 0.50 eV above the valence-band top and 2.76 eV below the conduction-band bottom: its hole traps itself on a pair of I that were 3.92 Å apart. That comes from the closed shell's own orbital, counted from the band edge, which avoids the self-interaction that spreads such a carrier. This level moves with that edge, so HSE06's shift is no part of its depth. This study doesn't try the perfect crystal, which may trap a hole as deeply by itself.", "At a charge of 0, it has 4 Pb at 3.14 to 3.41 Å, 2 Br at 3.78 Å and 1 I at 3.80 Å, where Br had 4 Pb at 2.98 to 3.43 Å, 2 Br at 3.69 Å and 1 I at 3.79 Å. At a charge of +2, it has 2 I at 2.98 Å and 2 Pb at 3.29 to 3.57 Å, where Br had 4 Pb at 2.98 to 3.43 Å (of which 2 Pb are now 3.80 to 3.97 Å away), and lies 0.6 Å off the site, and 2 I atoms have moved 0.6 to 0.7 Å towards the defect's site. At a charge of +1 the defect has the trapped hole. It is shared by two I, which close from 3.92 to 3.36 Å and hold 47% and 37% of its orbital.", "Formation energy, not settled: 0.16 eV with the Fermi level in mid-gap (−0.65 eV at the valence-band top and 0.16 eV at the conduction-band bottom), under the conditions of growth that favour the defect most, with chemical potentials, counted from the elements at 0 K, of −1.06 eV for I and −1.55 eV for Br, in equilibrium with solid PbI₂ from the Materials Project. Under the conditions that favour it least, it costs 0.01 eV more. Where the energy is below zero, the defect would form until it had moved the Fermi level.", "At a charge of +1 the defect can capture an electron from the conduction-band bottom, which frees 2.76 eV. Its luminescence isn't settled, since its levels aren't, so these numbers are only for information. The atoms then move, by 9.3 amu^½ Å in mass-weighted distance, and give 0.87 eV to phonons, so the emission peaks at 1.90 eV. Of that relaxation, 0.22 eV is the correction for the cell's size, mostly for the ions' polarisation beyond it. The motion and its forces are only those within the cell. By the forces that set off that motion, the phonons' mean energy is 11 meV, and so the Huang–Rhys factor is 75. That makes the band 0.23 eV wide at half its height in the cold, and 0.50 eV at 300 K. The two states' parabolas cross 1.0 eV up, which is the classical barrier to capture without light. Any error in HSE06's gap passes into these energies.", "At a charge of +4 at least one starting structure didn't settle, or rearranged the whole cell, and is left out.", "These further numbers aren't settled. A state at a charge of +4 isn't counted, since the whole cell rearranged. If it is counted, then by r²SCAN+rVV10's own states, at +4, +3, +2, +1 and 0, without the trapped one, (+4/+2) lies 0.33 eV above the valence-band top."]}, "run_times": {"this_property": ["Our DFT code, r²SCAN single point, 2 runs (12 atoms): 7 s (45 k-points) and 16 s (108 k-points) on 4 vCPUs (AMD EPYC).", "Our DFT code, r²SCAN single point with band energies, 3 runs (12 atoms): from 15 s (45 k-points, bands at 64 k-points) to 43 s (72 k-points, bands at 4 k-points) on 4 vCPUs, summing to 81 s.", "Our DFT code, r²SCAN single point with band energies (12 atoms, 45 k-points, bands at 27 k-points): 3 s on one H100 GPU.", "Our DFT code, HSE06 single point with band energies (12 atoms, 45 k-points, bands at 7 k-points): 3.0 min on 16 vCPUs (Intel Xeon).", "Our DFT code, r²SCAN DFPT Γ-point phonons, permittivity and Born charges with their ground state (12 atoms, 45 k-points, 84-point k-mesh for the density and further k-points of its own for the field's response): 6 s on one H100 GPU.", "Our DFT code, r²SCAN DFPT Γ-point phonons with their ground state (12 atoms, 96 k-points): 46 s on 16 vCPUs (AMD EPYC).", "pydefect, finite-size charge corrections, 31 runs: 2 to 3 s each on 4 vCPUs, summing to 77 s.", "Its runs, timed or not, include those on the perfect crystal, and any on an element, but not those behind its hull of competing phases."]}}